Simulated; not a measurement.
{"formula": "NbRh3", "space_group": "Pm-3m", "property": "relaxed structure and ground state", "method": {"name": "r²SCAN+D4", "program": "dft", "in_general": "The crystal is relaxed with density functional theory in a plane-wave PAW code, using r²SCAN+D4, with spin. That is r²SCAN, a meta-GGA functional, with the D4 correction for dispersion forces. DFT starts from a learned potential's guess (PET-MAD or PET-OMat) where that lies near the starting structure, and from the starting structure too where the guess goes far. A few collinear magnetic orders are tried wherever a moment survives, and the relaxation keeps the starting symmetry unless such an order lowers it. All this is at 0 K, for perfectly ordered crystals, without zero-point energy, spin–orbit coupling or a Hubbard U. D4 adds an attraction between pairs of atoms, whose strength goes by their elements, their numbers of neighbours and their estimated charges, and a term for triples. For many elements the pairs' strength can change abruptly with the number of neighbours, which put steps of up to 40 meV per atom in the energies of their measured crystals as we scaled the cells. Such steps turned up with Be, Na, Mg, K, Ca, Cr, Mn, Fe, Co, Ni, Rb, Sr, Tc, Ru, Pd, In, Sn, Cs, Ba, Eu, Re, Os, Tl and Pb, though seldom with some of them. Smaller ones, of up to about 7 meV per atom, also turned up with some of the other elements, most often Mo and W."}, "values": {"volume_Å3_per_atom": 14.34, "density_g_per_cm3": 11.63, "formation_energy_eV_per_atom": -0.568, "band_gap_eV": 0.0, "magnetic_order": "none"}, "structure": {"cell": {"a": 3.856}, "sites": [["Nb", "1a", 0, 0, 0], ["Rh", "3c", 0, 0.5, 0.5]], "relaxed_in": "r²SCAN+D4", "starting_structure": "a measured one from the Crystallography Open Database", "before_relaxation": {"space_group": "Pm-3m", "cell": {"a": 3.857}, "sites": [["Nb", "1a", 0, 0, 0], ["Rh", "3c", 0, 0.5, 0.5]]}}, "measured": ["Measured at an unlisted temperature: a = 3.857 Å (Transactions of the Metallurgical Society of AIME 230, 1250, 1964; COD 1539040). The relaxed volume is 0.1% smaller."], "notes_on_the_results": {"notes": ["Relaxed NbRh₃: space group Pm-3m, 4 atoms in the primitive cell, 14.34 Å³ per atom, 11.63 g/cm³", "Neighbours: Nb has 12 Rh at 2.73 Å [cuboctahedron]. Rh has 4 Nb at 2.73 Å and 8 Rh at 2.73 Å [cuboctahedron]. The shortest Nb–Nb distance is 3.86 Å.", "Formation energy: −0.568 eV per atom, from bcc Nb (space group Im-3m) and fcc Rh (space group Fm-3m).", "Magnetism: no moments. No lower state came from starting with parallel spins.", "Band gap (r²SCAN+D4): none, so it is a metal. The density of states at the Fermi level, averaged over about 0.1 eV, is 0.50 per eV per atom."]}, "run_times": {"this_calculation": ["r²SCAN+D4 single point, 4 runs (4 atoms): from 2 s (9×9×9 k-mesh, light settings) to 14 s (9×9×9 k-mesh, spin-polarised, light settings) on 4 vCPUs, summing to 25 s.", "r²SCAN+D4 relaxation, 2 runs (4 atoms): 14 s (686 k-points, 5 steps) and 24 s (3,456 k-points, 4 steps) on 4 vCPUs (AMD EPYC).", "r²SCAN+D4 single point with band energies (4 atoms, 686 k-points, bands at 140 k-points): 4 s on 4 vCPUs (AMD EPYC).", "Together these used 4.5 vCPU-minutes."]}}